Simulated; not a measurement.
{"material": "A free film of polar orthorhombic (Pca2₁) ZrO2 with (001) faces, 6 layers of cations thick, at its crystal's own lattice, with 2 × (OH⁻ added on the polarisation's positive face and H⁺ added on its negative one) in the cell", "series": ["A free film of polar orthorhombic (Pca2₁) ZrO2 with (001) faces, 6 layers of cations thick, at its crystal's own lattice. What changes is what cancels the polarisation's bound charge.", "A free film of polar orthorhombic (Pca2₁) ZrO2 with (001) faces, 6 layers of cations thick, at its crystal's own lattice, with n × (OH⁻ added on the polarisation's positive face and H⁺ added on its negative one) in the cell. What changes is the number n.", "A free film of a compound in the phase polar orthorhombic (Pca2₁) with (001) faces, 6 layers of cations thick, at its crystal's own lattice, with 2 × (OH⁻ added on the polarisation's positive face and H⁺ added on its negative one) in the cell. What changes is the compound."], "method": "Plane-wave PAW DFT in VASP 6.6.1, with static nuclei and a 600 eV cutoff, on a neutral periodic film of Zr12O26H4 with 14 Å of vacuum and a dipole correction. It was cut from the crystal's r²SCAN+rVV10 structure (indexed on a cell of 5.273, 5.062 and 5.085 Å at 90.0°, 90.0° and 90.0°), with a face of 5.062 × 5.273 Å at 90.0°. Energies are on a 2×2 k-mesh that is shifted off Γ. Levels are on a 2×2 one with Γ, which can miss a band's edge, and so are HSE06's energies, as differences from r²SCAN+rVV10's. One-shot HSE06 is HSE06's energy and levels on r²SCAN+rVV10's orbitals, without self-consistency. There is no vibrational energy, substrate or electrode. The learned potential PET-MAD, with an electrostatic term of ours, relaxed 882 arrangements of a face on 1 cut of the crystal, with the inside held, and then 57 whole films. With its steps, r²SCAN+rVV10 relaxed 4 structures, and this is the lowest. The others ended +0.02, +0.04 and +0.05 eV from it. One that only DFT keeps may have little or no barrier against leaving its phase. No larger cell was searched, and no other phase unless the film fell into it. Every atom was free, with no symmetry. The other functionals' values are single points on that structure and on its crystal's. By our own marks, a film keeps its phase if at most a twentieth of its middle layers' bonds break, as few are new, and as vectors they lie within 0.35 Å of the crystal's on average. A bond that moves by over 1.2 Å counts as broken.", "known_errors": ["We have no measured energy for this sort of ending.", "The crystals' ionisation energies in HSE06, one-shot or self-consistent, against 9 from photoemission on oxides and GaN: 7% off on average (our mark is 10%), and 3 are too large in size; the changes between them are 71% off (mark 50%), and 24 of 27 go the right way. This missed our marks.", "A search with twice the effort, from another seed, found a lower form, by over 0.02 J/m², in 3 of 34 films with an ending or moved ions that keep their phase. The largest gain was 0.09 J/m², or 8% of their mean surface energy.", "The records give the forms so found, but a film with no such start may have missed as much.", "With hydrogen on the faces, the levels depend on which of several nearly tied arrangements is lowest. In 33 of our first 94 watered films with several forms, those within 0.1 eV of each other differed by over 0.5 eV in the vacuum's step, and by up to 1.9 eV, or 30% of an ionisation energy.", "In PBEsol, Quantum ESPRESSO's energies for each area differ from VASP's by 1.1% on average, in 82 of our bare films.", "On average over the 319 of our bare ZrO2 films that had both, one-shot HSE06 differs from self-consistent HSE06 by 0.2% in the energy for each area, +0.05 eV (+0.6%) in the ionisation energy and +0.12 eV (+2.4%) in the gap."], "doubts": ["Some of these results are doubtful; see the notes after them."], "thickness_at_the_crystal's_density_nm": 1.53, "r²SCAN+rVV10_phase": "Of the 42 bonds that its middle has as cut, it has broken 6, and it has made 3 new. As vectors they lie 0.55 Å from the crystal's. The coordination there is 6.7. So it has left its phase, as it was cut. Of the compound's crystals that we calculated, each turned and strained to fit, the nearest to its middle is monoclinic (P2₁/c), with the atoms a root-mean-square 0.02 Å off, and the next is non-polar orthorhombic (Pbcn), at 0.40 Å.", "energies": {"about": "The film's energy over that of its crystal and the gases, for the area of its two faces, so it's their mean. The cell takes up 2 H2O, as free molecules at 0 K.", "excess_energy_J_per_m2": {"r²SCAN+rVV10": 0.448, "r²SCAN": 0.262, "PBEsol": 0.211, "LDA": 0.217, "one-shot HSE06": 0.218, "HSE06": 0.214, "spread_as_percent_of_the_main_value": 53}, "the_compound's_usual_phase": "monoclinic (P2₁/c)", "the_film's_energy_over_that_phase's_crystal_and_the_gases_meV_per_cation": {"r²SCAN+rVV10": 159.0, "r²SCAN": 122.7, "PBEsol": 110.8, "LDA": 100.3, "one-shot HSE06": 122.8, "HSE06": 122.0}, "its_own_crystal's_part_of_that_meV_per_cation": {"r²SCAN+rVV10": 34.8, "r²SCAN": 50.0, "PBEsol": 52.3, "LDA": 40.1, "one-shot HSE06": 62.4, "HSE06": 62.7}, "energy_of_the_change_from_the_bare_film_eV": {"for": "each pair of charges", "r²SCAN+rVV10": -2.123, "r²SCAN": -1.94, "PBEsol": -1.937, "LDA": -2.466, "one-shot HSE06": -1.764, "HSE06": -1.77, "methods_agree_on_the_sign": "yes"}}, "r²SCAN+rVV10_stress": {"about": "The film's stress beyond its crystal's, as the mean of its two faces. It's positive where a face would shrink, and x is along the cell's first axis.", "excess_stress_N_per_m": {"xx": -1.64, "yy": 1.9, "xy": -0.45}}, "r²SCAN+rVV10_polarisation": {"the_crystal's_bound_charge_by_formal_charges": "0.91 e on each face of the cell (55 μC/cm²), positive on the bottom", "opposite_charge_of_the_moved_ions_e": 2}, "levels_eV": {"the_top's_vacuum_over_the_bottom's": {"r²SCAN+rVV10": 0.0, "r²SCAN": 0.0, "PBEsol": 0.0, "LDA": 0.0, "HSE06": 0.0}, "about_the_edges": "Against the vacuum beside each face. The film's own edges are its last filled and first empty levels, wherever in the film they lie.", "the_film's_own_edges": {"r²SCAN+rVV10": {"top": {"ionisation_energy": 7.16, "electron_affinity": 2.9}, "bottom": {"ionisation_energy": 7.16, "electron_affinity": 2.9}, "gap": 4.26}, "one-shot HSE06": {"top": {"ionisation_energy": 7.92, "electron_affinity": 2.46}, "bottom": {"ionisation_energy": 7.92, "electron_affinity": 2.46}, "gap": 5.46}, "HSE06": {"top": {"ionisation_energy": 7.91, "electron_affinity": 2.55}, "bottom": {"ionisation_energy": 7.91, "electron_affinity": 2.55}, "gap": 5.36}}}, "r²SCAN+rVV10_structure": {"about": "Coordinations are Hoppe's effective ones, with their weighted bond lengths. An anion's charge is Bader's, with its hydrogens'. A face's anions are those down to 1.2 Å under its outer layer of cations.", "space_group_within_0.05_A": "P-1", "its_cut_leaves_two_like_faces": false, "the_crystal": {"coordination": 6.8, "bond_A": 2.148, "bader_charge_e": 2.68, "anions": ["4 O on 3 cations at 2.12 Å, -1.33 e", "4 O on 4 cations at 2.19 Å, -1.35 e"]}, "layers_of_cations_from_the_top": {"coordination": [6.1, 6.6, 6.7, 6.7, 6.6, 6.2], "bond_A": [2.124, 2.139, 2.142, 2.142, 2.139, 2.124], "bader_charge_e": [2.65, 2.67, 2.67, 2.67, 2.67, 2.65]}, "spacings_between_them_A": [2.638, 2.624, 2.626, 2.623, 2.638], "their_changes_from_the_crystal's_percent": [3.8, 3.2, 3.3, 3.2, 3.8], "each_face's_anions_and_any_foreign_ones_inside": {"top": ["1 O on 2 cations at 2.00 Å, -1.24 e", "1 O on 3 cations at 2.13 Å, -1.33 e", "2 OH on 2 cations at 2.18 Å, -0.69 e"], "bottom": ["1 O on 2 cations at 2.00 Å, -1.24 e", "1 O on 3 cations at 2.13 Å, -1.33 e", "2 OH on 2 cations at 2.18 Å, -0.69 e"]}, "cell_A": [[5.062, 0.0, 0.0], [0.0, 5.273, 0.0], [0.0, 0.0, 30.8]], "fractional_positions": {"H": "0.4440 0.6257 0.7719; 0.9809 0.9709 0.7492; 0.0108 0.0328 0.2508; 0.5476 0.3779 0.2281", "O": "0.3353 0.7469 0.7570; 0.2327 0.2556 0.7483; 0.8612 0.8588 0.7333; 0.7375 0.3496 0.7013; 0.3831 0.7657 0.6731; 0.2880 0.2490 0.6651; 0.9328 0.6665 0.6448; 0.8152 0.1630 0.6133; 0.4671 0.7428 0.5887; 0.3665 0.2617 0.5811; 0.0144 0.8426 0.5579; 0.8960 0.3441 0.5276; 0.5463 0.7621 0.5037; 0.4457 0.2432 0.4963; 0.0961 0.6611 0.4723; 0.9776 0.1626 0.4420; 0.6253 0.7434 0.4189; 0.5248 0.2622 0.4113; 0.1767 0.8417 0.3867; 0.0589 0.3380 0.3552; 0.7037 0.7550 0.3349; 0.6085 0.2381 0.3269; 0.2541 0.6542 0.2986; 0.1303 0.1448 0.2668; 0.7589 0.7477 0.2517; 0.6564 0.2566 0.2430", "Zr": "0.4947 0.0468 0.7174; 0.0908 0.5334 0.7095; 0.5973 0.4653 0.6348; 0.1575 0.9590 0.6208; 0.6709 0.0460 0.5493; 0.2403 0.5440 0.5359; 0.7518 0.4613 0.4640; 0.3210 0.9592 0.4507; 0.8342 0.0455 0.3792; 0.3943 0.5394 0.3652; 0.9008 0.4700 0.2905; 0.4971 0.9566 0.2826"}}, "notes_on_the_results": {"doubts": ["This film has left the phase that it was cut from, so its values are those of what it became, and its energy for each area isn't that phase's surface energy. ", "The bare film leaves this phase, so the energy of the change from it includes that, and is only rough. "]}, "run_times": ["a crystal's r²SCAN+rVV10 relaxation in VASP, with steps from PET-MAD, 10 runs (12 to 24 atoms): 274 to 1,537 s each on 16 vCPUs (AMD EPYC, Intel Xeon).", "a search of the faces with the learned potential PET-MAD, 5 runs (36 to 42 atoms): 276 to 636 s each on 16 vCPUs (AMD EPYC, Intel Xeon).", "a film's r²SCAN+rVV10 relaxation in VASP, with steps from PET-MAD, 17 runs (36 to 42 atoms): 496 to 2,523 s each on 16 vCPUs (AMD EPYC, Intel Xeon).", "relaxations with the learned potential PET-MAD, 2 runs (36 to 42 atoms): 46 to 82 s each on 8 vCPUs (AMD EPYC).", "a film's single points in VASP, in r²SCAN+rVV10, r²SCAN, PBEsol and the LDA, with Bader's charges by critic2, 2 runs (36 to 42 atoms): 558 to 617 s each on 16 vCPUs (AMD EPYC).", "a film's one-shot HSE06 single point in VASP, after one in r²SCAN+rVV10, 2 runs (36 to 42 atoms): 362 to 393 s each on 16 vCPUs (AMD EPYC).", "a film's HSE06 single point in VASP, after one in r²SCAN+rVV10, 2 runs (36 to 42 atoms): 1,813 to 2,545 s each on 32 vCPUs (AMD EPYC).", "a crystal's single points in VASP, in r²SCAN+rVV10, r²SCAN, PBEsol and the LDA, with Bader's charges by critic2 (12 atoms): 222 s on 8 vCPUs (AMD EPYC).", "a crystal's one-shot HSE06 single point in VASP, after one in r²SCAN+rVV10, 3 runs (12 atoms): 152 to 197 s each on 8 vCPUs (AMD EPYC).", "a crystal's HSE06 single point in VASP, after one in r²SCAN+rVV10 (12 atoms): 718 s on 16 vCPUs (AMD EPYC).", "a crystal's single points in VASP, in r²SCAN+rVV10, r²SCAN, PBEsol and the LDA, with Bader's charges by critic2, 2 runs (12 atoms): 179 to 240 s each on 16 vCPUs (AMD EPYC).", "a crystal's HSE06 single point in VASP, after one in r²SCAN+rVV10, 2 runs (12 atoms): 1,148 to 1,197 s each on 32 vCPUs (AMD EPYC).", "a crystal's r²SCAN+rVV10 relaxation in VASP, with steps from PET-MAD, 2 runs (12 atoms): 330 to 446 s each on 8 vCPUs (Intel Xeon).", "a molecule's r²SCAN+rVV10 relaxation in VASP, and its single points in the other functionals (3 atoms): 457 s on 16 vCPUs (AMD EPYC)."]}